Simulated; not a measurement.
{"material": "amorphous Hf₀.₅Zr₀.₅O₁.₂₂N₀.₅₂ on GaN", "family": "amorphous insulators on GaN and silicon carbide", "design": {"channel": "GaN", "host": "Hf", "guest": "Zr", "share": 0.5, "nitrogen": 0.3}, "what": "one periodic stack of amorphous Hf₀.₅Zr₀.₅O₁.₂₂N₀.₅₂ and GaN(0001), with two interfaces", "formula": "Ga120Hf20Zr20H18N144O53", "method": "Quenched from the melt with the learned potential PET-MAD, and partly relaxed in r²SCAN with the channel's inner planes held. The barriers use this stack's line-up, HSE06 edges for the channel, and dielectric-dependent PBE0 edges for the vibrating glass. The channel is two mirrored halves, whose backs are capped with hydrogen and face each other across a gap.", "check_against_measurements": {"summary": "Barriers for holes were compared with 18 photoemission values from three groups, mostly of simple oxides on GaN. A change of insulator within one group's values was 0.63 eV off, against 1.03 eV for predicting no change, but among the metal oxides alone it was hardly better than predicting no change. Barriers for electrons failed the same check (1.6 eV off, no better than no change), and oxynitrides, the interface's own dipole and the other properties are unchecked.", "properties": {"barrier for holes": {"bar": "missed, with an error in a change of 0.63 eV, where 0.5 was allowed and predicting no change gives 1.03", "least_change_taken_as_resolved": "0.65 eV"}}, "failed": {"barrier for electrons": "an error in a change of 1.63 eV, against a bar of 0.50 and 1.60 for predicting no change"}}, "known_limit": "Against 12 measured cases on GaN and SiC, ten of this method's conduction edges were within about 0.8 eV, as often high as low. MgO's was about 3 eV too low, and that of an oxide of Al and Ti 1.5 eV too high. So a change in the barrier for electrons between insulators was no better than predicting none.", "caveats": ["By our own rule, a cell is partly crystallised if its cations' strongest Bragg peak is over half a perfect crystal's. Glassy ones have 0.15 to 0.4 of it, and some lie between.", "The hybrid's gaps of these glasses can miss those of real films by about 2 eV either way. Silica's is 9.9 eV against a measured 8.9 (Afanas'ev and Stesmans, 2000), and MgO's barriers on GaN are 2.3 eV for holes and 0.1 for electrons, against a measured 1.2 and 2.8 (Supardan and colleagues, 2019)."], "against_photoemission": "This very pair wasn't compared. In the check's HfO₂ on GaN, the barrier for holes is 0.31 eV above the median of 2 series of measurements (whose values span 1.3 eV). In the check's ZrO₂ on GaN, the insulator's conduction edge over the channel's valence edge is 0.32 eV below one group's measured value, and the barrier for holes is 0.75 eV above one group's measured value. Nitrogen moves the valence edge, and this design may miss by another amount.", "quench_ps": 13.8, "partly_crystallised": false, "strongest_bragg_peak_of_the_cations": 0.417, "barriers_ev": {"electrons": 0.775, "holes": 0.156}, "r2scan_gap_at_one_k_point_ev": 1.979, "largest_force_left_ev_angstrom": 0.13, "structure_from_learned_potential": {"lattice_angstrom": [[9.567, 5.524, 0.0], [-9.567, 5.524, 0.0], [0.0, 0.0, 44.685]], "sites_fractional": [["Ga", 0.9998, 0.5, 0.6289], ["Ga", 0.1679, 0.8324, 0.6272], ["Ga", 0.001, 1.0, 0.6268], ["Ga", 0.1679, 0.3328, 0.6265], ["Ga", 0.3353, 0.6675, 0.6271], ["Ga", 0.3371, 0.1668, 0.6308], ["Ga", 0.5013, 0.498, 0.6288], ["Ga", 0.6652, 0.8286, 0.6267], ["Ga", 0.5043, 0.9991, 0.6303], ["Ga", 0.6685, 0.3353, 0.6288], ["Ga", 0.8349, 0.6651, 0.6276], ["Ga", 0.8394, 0.1675, 0.6225], ["N", 0.1676, 0.6661, 0.6139], ["N", 0.3368, 0.9999, 0.6151], ["N", 0.171, 0.167, 0.6138], ["N", 0.336, 0.5007, 0.6139], ["N", 0.5011, 0.8341, 0.6132], ["N", 0.5003, 0.3319, 0.614], ["N", 0.6676, 0.6637, 0.6138], ["N", 0.8324, 0.9946, 0.6122], ["N", 0.6681, 0.1675, 0.6142], ["N", 0.8337, 0.4985, 0.6134], ["N", 0.0012, 0.8313, 0.6135], ["N", 0.0051, 0.3378, 0.6122], ["Ga", 0.1666, 0.6663, 0.5699], ["Ga", 0.3342, 0.0007, 0.5706], ["Ga", 0.168, 0.1668, 0.57], ["Ga", 0.3342, 0.5003, 0.5699], ["Ga", 0.5001, 0.8341, 0.5697], ["Ga", 0.4996, 0.3328, 0.5703], ["Ga", 0.6668, 0.6659, 0.5698], ["Ga", 0.8331, 0.9982, 0.5688], ["Ga", 0.6655, 0.1669, 0.5699], ["Ga", 0.8332, 0.4993, 0.5699], ["Ga", 0.0001, 0.8327, 0.5697], ["Ga", 0.0017, 0.3353, 0.5689], ["N", 0.0, 0.5, 0.5554], ["N", 0.1667, 0.8333, 0.5554], ["N", 0.0, 0.0, 0.5554], ["N", 0.1667, 0.3333, 0.5554], ["N", 0.3333, 0.6667, 0.5554], ["N", 0.3333, 0.1667, 0.5554], ["N", 0.5, 0.5, 0.5554], ["N", 0.6667, 0.8333, 0.5554], ["N", 0.5, 0.0, 0.5554], ["N", 0.6667, 0.3333, 0.5554], ["N", 0.8333, 0.6667, 0.5554], ["N", 0.8333, 0.1667, 0.5554], ["Ga", 0.0, 0.5, 0.5116], ["Ga", 0.1667, 0.8333, 0.5116], ["Ga", 0.0, 0.0, 0.5116], ["Ga", 0.1667, 0.3333, 0.5116], ["Ga", 0.3333, 0.6667, 0.5116], ["Ga", 0.3333, 0.1667, 0.5116], ["Ga", 0.5, 0.5, 0.5116], ["Ga", 0.6667, 0.8333, 0.5116], ["Ga", 0.5, 0.0, 0.5116], ["Ga", 0.6667, 0.3333, 0.5116], ["Ga", 0.8333, 0.6667, 0.5116], ["Ga", 0.8333, 0.1667, 0.5116], ["N", 0.1667, 0.6667, 0.4973], ["N", 0.3333, 1.0, 0.4973], ["N", 0.1667, 0.1667, 0.4973], ["N", 0.3333, 0.5, 0.4973], ["N", 0.5, 0.8333, 0.4973], ["N", 0.5, 0.3333, 0.4973], ["N", 0.6667, 0.6667, 0.4973], ["N", 0.8333, 1.0, 0.4973], ["N", 0.6667, 0.1667, 0.4973], ["N", 0.8333, 0.5, 0.4973], ["N", 0.0, 0.8333, 0.4973], ["N", 1.0, 0.3333, 0.4973], ["Ga", 0.1667, 0.6667, 0.4535], ["Ga", 0.3333, 1.0, 0.4535], ["Ga", 0.1667, 0.1667, 0.4535], ["Ga", 0.3333, 0.5, 0.4535], ["Ga", 0.5, 0.8333, 0.4535], ["Ga", 0.5, 0.3333, 0.4535], ["Ga", 0.6667, 0.6667, 0.4535], ["Ga", 0.8333, 1.0, 0.4535], ["Ga", 0.6667, 0.1667, 0.4535], ["Ga", 0.8333, 0.5, 0.4535], ["Ga", 0.0, 0.8333, 0.4535], ["Ga", 1.0, 0.3333, 0.4535], ["N", 0.0, 0.5, 0.4392], ["N", 0.1667, 0.8333, 0.4392], ["N", 0.0, 0.0, 0.4392], ["N", 0.1667, 0.3333, 0.4392], ["N", 0.3333, 0.6667, 0.4392], ["N", 0.3333, 0.1667, 0.4392], ["N", 0.5, 0.5, 0.4392], ["N", 0.6667, 0.8333, 0.4392], ["N", 0.5, 0.0, 0.4392], ["N", 0.6667, 0.3333, 0.4392], ["N", 0.8333, 0.6667, 0.4392], ["N", 0.8333, 0.1667, 0.4392], ["Ga", 0.0, 0.5, 0.3954], ["Ga", 0.1667, 0.8333, 0.3954], ["Ga", 0.0, 0.0, 0.3954], ["Ga", 0.1667, 0.3333, 0.3954], ["Ga", 0.3333, 0.6667, 0.3954], ["Ga", 0.3333, 0.1667, 0.3954], ["Ga", 0.5, 0.5, 0.3954], ["Ga", 0.6667, 0.8333, 0.3954], ["Ga", 0.5, 0.0, 0.3954], ["Ga", 0.6667, 0.3333, 0.3954], ["Ga", 0.8333, 0.6667, 0.3954], ["Ga", 0.8333, 0.1667, 0.3954], ["N", 0.1667, 0.6667, 0.3811], ["N", 0.3333, 1.0, 0.3811], ["N", 0.1667, 0.1667, 0.3811], ["N", 0.3333, 0.5, 0.3811], ["N", 0.5, 0.8333, 0.3811], ["N", 0.5, 0.3333, 0.3811], ["N", 0.6667, 0.6667, 0.3811], ["N", 0.8333, 1.0, 0.3811], ["N", 0.6667, 0.1667, 0.3811], ["N", 0.8333, 0.5, 0.3811], ["N", 0.0, 0.8333, 0.3811], ["N", 1.0, 0.3333, 0.3811], ["H", 0.3333, 1.0, 0.3583], ["H", 0.1667, 0.1667, 0.3583], ["H", 0.3333, 0.5, 0.3583], ["H", 0.5, 0.8333, 0.3583], ["H", 0.6667, 0.6667, 0.3583], ["H", 0.6667, 0.1667, 0.3583], ["H", 0.8333, 0.5, 0.3583], ["H", 0.0, 0.8333, 0.3583], ["H", 1.0, 0.3333, 0.3583], ["Ga", 0.0014, 0.5073, 0.9999], ["Ga", 0.1649, 0.8356, 0.0025], ["Ga", 0.9975, 0.0048, 0.9998], ["Ga", 0.1672, 0.3379, 0.9998], ["Ga", 0.334, 0.672, 0.0009], ["Ga", 0.3329, 0.1741, 0.0022], ["Ga", 0.5003, 0.5053, 0.0002], ["Ga", 0.6651, 0.8409, 0.9995], ["Ga", 0.4984, 0.0033, 0.9994], ["Ga", 0.6668, 0.3391, 0.0007], ["Ga", 0.8342, 0.6731, 0.9994], ["Ga", 0.8318, 0.1691, 0.0003], ["N", 0.1655, 0.6699, 0.0151], ["N", 0.3312, 0.0049, 0.0145], ["N", 0.1647, 0.1712, 0.0144], ["N", 0.3327, 0.5013, 0.0148], ["N", 0.4981, 0.8388, 0.0154], ["N", 0.5013, 0.3385, 0.0147], ["N", 0.6681, 0.6731, 0.0138], ["N", 0.8325, 0.0051, 0.0147], ["N", 0.6668, 0.172, 0.014], ["N", 0.8346, 0.5063, 0.0141], ["N", 0.9982, 0.8382, 0.014], ["N", 0.9999, 0.3381, 0.013], ["Ga", 0.1668, 0.6667, 0.0586], ["Ga", 0.3338, 0.0006, 0.0584], ["Ga", 0.166, 0.1672, 0.0583], ["Ga", 0.3333, 0.4999, 0.0582], ["Ga", 0.5, 0.8341, 0.0583], ["Ga", 0.5006, 0.3343, 0.0585], ["Ga", 0.6671, 0.6679, 0.0577], ["Ga", 0.8329, 0.0003, 0.0581], ["Ga", 0.6666, 0.167, 0.058], ["Ga", 0.8339, 0.5012, 0.058], ["Ga", 0.9993, 0.8339, 0.0581], ["Ga", 0.0002, 0.3339, 0.0577], ["N", 0.0, 0.5, 0.0724], ["N", 0.1667, 0.8333, 0.0724], ["N", 0.0, 0.0, 0.0724], ["N", 0.1667, 0.3333, 0.0724], ["N", 0.3333, 0.6667, 0.0724], ["N", 0.3333, 0.1667, 0.0724], ["N", 0.5, 0.5, 0.0724], ["N", 0.6667, 0.8333, 0.0724], ["N", 0.5, 0.0, 0.0724], ["N", 0.6667, 0.3333, 0.0724], ["N", 0.8333, 0.6667, 0.0724], ["N", 0.8333, 0.1667, 0.0724], ["Ga", 0.0, 0.5, 0.1162], ["Ga", 0.1667, 0.8333, 0.1162], ["Ga", 0.0, 0.0, 0.1162], ["Ga", 0.1667, 0.3333, 0.1162], ["Ga", 0.3333, 0.6667, 0.1162], ["Ga", 0.3333, 0.1667, 0.1162], ["Ga", 0.5, 0.5, 0.1162], ["Ga", 0.6667, 0.8333, 0.1162], ["Ga", 0.5, 0.0, 0.1162], ["Ga", 0.6667, 0.3333, 0.1162], ["Ga", 0.8333, 0.6667, 0.1162], ["Ga", 0.8333, 0.1667, 0.1162], ["N", 0.1667, 0.6667, 0.1306], ["N", 0.3333, 1.0, 0.1306], ["N", 0.1667, 0.1667, 0.1306], ["N", 0.3333, 0.5, 0.1306], ["N", 0.5, 0.8333, 0.1306], ["N", 0.5, 0.3333, 0.1306], ["N", 0.6667, 0.6667, 0.1306], ["N", 0.8333, 1.0, 0.1306], ["N", 0.6667, 0.1667, 0.1306], ["N", 0.8333, 0.5, 0.1306], ["N", 0.0, 0.8333, 0.1306], ["N", 1.0, 0.3333, 0.1306], ["Ga", 0.1667, 0.6667, 0.1744], ["Ga", 0.3333, 1.0, 0.1744], ["Ga", 0.1667, 0.1667, 0.1744], ["Ga", 0.3333, 0.5, 0.1744], ["Ga", 0.5, 0.8333, 0.1744], ["Ga", 0.5, 0.3333, 0.1744], ["Ga", 0.6667, 0.6667, 0.1744], ["Ga", 0.8333, 1.0, 0.1744], ["Ga", 0.6667, 0.1667, 0.1744], ["Ga", 0.8333, 0.5, 0.1744], ["Ga", 0.0, 0.8333, 0.1744], ["Ga", 1.0, 0.3333, 0.1744], ["N", 0.0, 0.5, 0.1887], ["N", 0.1667, 0.8333, 0.1887], ["N", 0.0, 0.0, 0.1887], ["N", 0.1667, 0.3333, 0.1887], ["N", 0.3333, 0.6667, 0.1887], ["N", 0.3333, 0.1667, 0.1887], ["N", 0.5, 0.5, 0.1887], ["N", 0.6667, 0.8333, 0.1887], ["N", 0.5, 0.0, 0.1887], ["N", 0.6667, 0.3333, 0.1887], ["N", 0.8333, 0.6667, 0.1887], ["N", 0.8333, 0.1667, 0.1887], ["Ga", 0.0, 0.5, 0.2325], ["Ga", 0.1667, 0.8333, 0.2325], ["Ga", 0.0, 0.0, 0.2325], ["Ga", 0.1667, 0.3333, 0.2325], ["Ga", 0.3333, 0.6667, 0.2325], ["Ga", 0.3333, 0.1667, 0.2325], ["Ga", 0.5, 0.5, 0.2325], ["Ga", 0.6667, 0.8333, 0.2325], ["Ga", 0.5, 0.0, 0.2325], ["Ga", 0.6667, 0.3333, 0.2325], ["Ga", 0.8333, 0.6667, 0.2325], ["Ga", 0.8333, 0.1667, 0.2325], ["N", 0.1667, 0.6667, 0.2468], ["N", 0.3333, 1.0, 0.2468], ["N", 0.1667, 0.1667, 0.2468], ["N", 0.3333, 0.5, 0.2468], ["N", 0.5, 0.8333, 0.2468], ["N", 0.5, 0.3333, 0.2468], ["N", 0.6667, 0.6667, 0.2468], ["N", 0.8333, 1.0, 0.2468], ["N", 0.6667, 0.1667, 0.2468], ["N", 0.8333, 0.5, 0.2468], ["N", 0.0, 0.8333, 0.2468], ["N", 1.0, 0.3333, 0.2468], ["H", 0.3333, 1.0, 0.2696], ["H", 0.1667, 0.1667, 0.2696], ["H", 0.3333, 0.5, 0.2696], ["H", 0.5, 0.8333, 0.2696], ["H", 0.6667, 0.6667, 0.2696], ["H", 0.6667, 0.1667, 0.2696], ["H", 0.8333, 0.5, 0.2696], ["H", 0.0, 0.8333, 0.2696], ["H", 1.0, 0.3333, 0.2696], ["N", 0.5242, 0.0031, 0.6738], ["Zr", 0.4877, 0.6533, 0.6971], ["N", 0.8134, 0.0277, 0.9001], ["O", 0.3551, 0.0537, 0.8983], ["O", 0.4477, 0.793, 0.7292], ["O", 0.1949, 0.5854, 0.849], ["O", 0.0956, 0.1799, 0.8402], ["O", 0.6509, 0.3412, 0.6708], ["N", 0.4982, 0.5003, 0.672], ["N", 0.3436, 0.1672, 0.6743], ["O", 0.9453, 0.1678, 0.7829], ["N", 0.2552, 0.4027, 0.7856], ["O", 0.4806, 0.0708, 0.7983], ["Hf", 0.3232, 0.0157, 0.941], ["O", 0.1211, 0.9323, 0.8274], ["Zr", 0.6378, 0.0037, 0.9322], ["O", 0.8301, 0.18, 0.9568], ["O", 0.8756, 0.1606, 0.6632], ["Hf", 0.1769, 0.7426, 0.8101], ["O", 0.7788, 0.2122, 0.7091], ["O", 0.8591, 0.5249, 0.9069], ["Zr", 0.4989, 0.6813, 0.9373], ["O", 0.5036, 0.3626, 0.9064], ["O", 0.327, 0.1819, 0.9595], ["Zr", 0.9882, 0.3363, 0.6906], ["Zr", 0.1463, 0.3997, 0.8259], ["Hf", 0.6727, 0.5153, 0.697], ["O", 0.0702, 0.8735, 0.9028], ["O", 0.8329, 0.6458, 0.6696], ["N", 0.4926, 0.0273, 0.9577], ["O", 0.6825, 0.5112, 0.7914], ["Hf", 0.3045, 0.0884, 0.8046], ["Hf", 0.5533, 0.945, 0.8209], ["O", 0.6546, 0.6714, 0.7212], ["Hf", 0.3152, 0.5955, 0.7619], ["O", 0.0041, 0.5153, 0.9573], ["O", 0.7997, 0.3344, 0.7732], ["Zr", 0.4677, 0.4725, 0.8016], ["O", 0.7751, 0.983, 0.7277], ["Hf", 0.9906, 0.6579, 0.6982], ["N", 0.4253, 0.2807, 0.7843], ["Zr", 0.7275, 0.8543, 0.8697], ["O", 0.5332, 0.3482, 0.7231], ["Hf", 0.0241, 0.713, 0.9283], ["O", 0.1213, 0.0786, 0.78], ["N", 0.8476, 0.833, 0.7881], ["Zr", 0.943, 0.0267, 0.8157], ["Hf", 0.6736, 0.5224, 0.934], ["N", 0.5074, 0.5026, 0.9575], ["Zr", 0.7796, 0.1521, 0.7544], ["O", 0.3385, 0.9779, 0.719], ["Zr", 0.1419, 0.0216, 0.869], ["O", 0.3715, 0.7818, 0.7919], ["O", 0.6638, 0.6525, 0.8423], ["Zr", 0.6822, 0.8097, 0.7597], ["O", 0.5178, 0.7814, 0.8516], ["O", 0.3572, 0.46, 0.8408], ["O", 0.327, 0.8637, 0.8443], ["O", 0.9882, 0.3412, 0.9095], ["Hf", 0.3061, 0.7996, 0.698], ["O", 0.1619, 0.3289, 0.9558], ["O", 0.3366, 0.1471, 0.8489], ["O", 0.5742, 0.1415, 0.7429], ["Zr", 0.5102, 0.5066, 0.8713], ["Hf", 0.3299, 0.3376, 0.9304], ["N", 0.128, 0.5448, 0.7908], ["Hf", 0.5206, 0.2072, 0.8742], ["O", 0.9779, 0.6746, 0.784], ["N", 0.3425, 0.5083, 0.9063], ["N", 0.994, 0.4965, 0.6711], ["O", 0.9135, 0.8921, 0.8549], ["Hf", 0.824, 0.6695, 0.8163], ["N", 0.6494, 0.861, 0.9583], ["Zr", 0.1763, 0.5156, 0.9313], ["O", 0.3501, 0.6858, 0.6692], ["Hf", 0.826, 0.3404, 0.9327], ["O", 0.6028, 0.1145, 0.8488], ["N", 0.0175, 0.8387, 0.7221], ["N", 0.6372, 0.9662, 0.7775], ["N", 0.3267, 0.4878, 0.7228], ["Zr", 0.9866, 0.1412, 0.9285], ["Hf", 0.3175, 0.3375, 0.6941], ["Zr", 0.1461, 0.0002, 0.6948], ["O", 0.6514, 0.8241, 0.6689], ["O", 0.9899, 0.023, 0.9592], ["Hf", 0.9989, 0.5241, 0.8698], ["O", 0.0111, 0.9926, 0.6671], ["Hf", 0.4275, 0.946, 0.7603], ["O", 0.0134, 0.3357, 0.738], ["Zr", 0.6053, 0.3283, 0.7648], ["O", 0.8466, 0.6715, 0.9561], ["N", 0.7617, 0.0055, 0.8371], ["Zr", 0.515, 0.1642, 0.6962], ["Zr", 0.8001, 0.1723, 0.8677], ["O", 0.4959, 0.8342, 0.9073], ["O", 0.1742, 0.1731, 0.7209], ["N", 0.2332, 0.9037, 0.7779], ["Zr", 0.9858, 0.5108, 0.7589], ["O", 0.8313, 0.5241, 0.7257], ["N", 0.6837, 0.2099, 0.9029], ["Zr", 0.716, 0.0161, 0.6872], ["O", 0.9699, 0.6424, 0.8412], ["O", 0.1625, 0.8232, 0.6709], ["Hf", 0.1285, 0.2497, 0.7581], ["O", 0.6471, 0.6579, 0.9035], ["O", 0.6908, 0.3732, 0.9587], ["Hf", 0.0394, 0.8699, 0.7653], ["O", 0.165, 0.176, 0.9053], ["N", 0.3227, 0.6443, 0.9598], ["O", 0.5793, 0.3888, 0.8526], ["N", 0.9509, 0.3478, 0.8472], ["O", 0.1636, 0.3343, 0.6691], ["N", 0.1444, 0.6488, 0.726], ["Hf", 0.3415, 0.7447, 0.8747], ["N", 0.1545, 0.6593, 0.9031], ["O", 0.1637, 0.8389, 0.9599], ["N", 0.5097, 0.6443, 0.7774]]}, "structure_after_r2scan": {"lattice_angstrom": [[9.567, 5.524, 0.0], [-9.567, 5.524, 0.0], [0.0, 0.0, 44.685]], "sites_fractional": [["Ga", 0.9968, 0.4932, 0.6288], ["Ga", 0.1656, 0.8259, 0.6277], ["Ga", 0.9988, 0.9947, 0.6271], ["Ga", 0.1666, 0.3279, 0.6269], ["Ga", 0.3336, 0.6626, 0.6273], ["Ga", 0.3343, 0.1598, 0.6305], ["Ga", 0.4988, 0.4925, 0.6288], ["Ga", 0.6634, 0.8235, 0.6269], ["Ga", 0.5044, 0.9941, 0.6302], ["Ga", 0.6659, 0.3288, 0.6287], ["Ga", 0.8323, 0.6594, 0.6277], ["Ga", 0.8384, 0.1635, 0.6231], ["N", 0.1656, 0.6606, 0.6139], ["N", 0.3351, 0.9933, 0.615], ["N", 0.1684, 0.1618, 0.6138], ["N", 0.3339, 0.4961, 0.6138], ["N", 0.4996, 0.8287, 0.6131], ["N", 0.4981, 0.3265, 0.6139], ["N", 0.6658, 0.6591, 0.6137], ["N", 0.8308, 0.9902, 0.6123], ["N", 0.6679, 0.1634, 0.6138], ["N", 0.8312, 0.4934, 0.6133], ["N", 0.9994, 0.8261, 0.6137], ["N", 0.0042, 0.3324, 0.6121], ["Ga", 0.1665, 0.6659, 0.5701], ["Ga", 0.334, 0.9997, 0.5708], ["Ga", 0.1677, 0.1663, 0.5702], ["Ga", 0.3338, 0.4997, 0.57], ["Ga", 0.5, 0.8336, 0.5698], ["Ga", 0.4995, 0.3323, 0.5704], ["Ga", 0.6665, 0.6654, 0.57], ["Ga", 0.833, 0.9978, 0.5691], ["Ga", 0.6656, 0.1665, 0.57], ["Ga", 0.8328, 0.4988, 0.57], ["Ga", 0.9999, 0.832, 0.5699], ["Ga", 0.0015, 0.3346, 0.5691], ["N", 0.0, 0.5, 0.5554], ["N", 0.1667, 0.8333, 0.5554], ["N", 0.0, 0.0, 0.5554], ["N", 0.1667, 0.3333, 0.5554], ["N", 0.3333, 0.6667, 0.5554], ["N", 0.3333, 0.1667, 0.5554], ["N", 0.5, 0.5, 0.5554], ["N", 0.6667, 0.8333, 0.5554], ["N", 0.5, 0.0, 0.5554], ["N", 0.6667, 0.3333, 0.5554], ["N", 0.8333, 0.6667, 0.5554], ["N", 0.8333, 0.1667, 0.5554], ["Ga", 0.0, 0.5, 0.5116], ["Ga", 0.1667, 0.8333, 0.5116], ["Ga", 0.0, 0.0, 0.5116], ["Ga", 0.1667, 0.3333, 0.5116], ["Ga", 0.3333, 0.6667, 0.5116], ["Ga", 0.3333, 0.1667, 0.5116], ["Ga", 0.5, 0.5, 0.5116], ["Ga", 0.6667, 0.8333, 0.5116], ["Ga", 0.5, 0.0, 0.5116], ["Ga", 0.6667, 0.3333, 0.5116], ["Ga", 0.8333, 0.6667, 0.5116], ["Ga", 0.8333, 0.1667, 0.5116], ["N", 0.1667, 0.6667, 0.4973], ["N", 0.3333, 1.0, 0.4973], ["N", 0.1667, 0.1667, 0.4973], ["N", 0.3333, 0.5, 0.4973], ["N", 0.5, 0.8333, 0.4973], ["N", 0.5, 0.3333, 0.4973], ["N", 0.6667, 0.6667, 0.4973], ["N", 0.8333, 1.0, 0.4973], ["N", 0.6667, 0.1667, 0.4973], ["N", 0.8333, 0.5, 0.4973], ["N", 0.0, 0.8333, 0.4973], ["N", 1.0, 0.3333, 0.4973], ["Ga", 0.1667, 0.6667, 0.4535], ["Ga", 0.3333, 1.0, 0.4535], ["Ga", 0.1667, 0.1667, 0.4535], ["Ga", 0.3333, 0.5, 0.4535], ["Ga", 0.5, 0.8333, 0.4535], ["Ga", 0.5, 0.3333, 0.4535], ["Ga", 0.6667, 0.6667, 0.4535], ["Ga", 0.8333, 1.0, 0.4535], ["Ga", 0.6667, 0.1667, 0.4535], ["Ga", 0.8333, 0.5, 0.4535], ["Ga", 0.0, 0.8333, 0.4535], ["Ga", 1.0, 0.3333, 0.4535], ["N", 0.0, 0.5, 0.4392], ["N", 0.1667, 0.8333, 0.4392], ["N", 0.0, 0.0, 0.4392], ["N", 0.1667, 0.3333, 0.4392], ["N", 0.3333, 0.6667, 0.4392], ["N", 0.3333, 0.1667, 0.4392], ["N", 0.5, 0.5, 0.4392], ["N", 0.6667, 0.8333, 0.4392], ["N", 0.5, 0.0, 0.4392], ["N", 0.6667, 0.3333, 0.4392], ["N", 0.8333, 0.6667, 0.4392], ["N", 0.8333, 0.1667, 0.4392], ["Ga", 0.0, 0.5, 0.3954], ["Ga", 0.1667, 0.8333, 0.3954], ["Ga", 0.0, 0.0, 0.3954], ["Ga", 0.1667, 0.3333, 0.3954], ["Ga", 0.3333, 0.6667, 0.3954], ["Ga", 0.3333, 0.1667, 0.3954], ["Ga", 0.5, 0.5, 0.3954], ["Ga", 0.6667, 0.8333, 0.3954], ["Ga", 0.5, 0.0, 0.3954], ["Ga", 0.6667, 0.3333, 0.3954], ["Ga", 0.8333, 0.6667, 0.3954], ["Ga", 0.8333, 0.1667, 0.3954], ["N", 0.1667, 0.6667, 0.3811], ["N", 0.3333, 1.0, 0.3811], ["N", 0.1667, 0.1667, 0.3811], ["N", 0.3333, 0.5, 0.3811], ["N", 0.5, 0.8333, 0.3811], ["N", 0.5, 0.3333, 0.3811], ["N", 0.6667, 0.6667, 0.3811], ["N", 0.8333, 1.0, 0.3811], ["N", 0.6667, 0.1667, 0.3811], ["N", 0.8333, 0.5, 0.3811], ["N", 0.0, 0.8333, 0.3811], ["N", 1.0, 0.3333, 0.3811], ["H", 0.3333, 1.0, 0.3583], ["H", 0.1667, 0.1667, 0.3583], ["H", 0.3333, 0.5, 0.3583], ["H", 0.5, 0.8333, 0.3583], ["H", 0.6667, 0.6667, 0.3583], ["H", 0.6667, 0.1667, 0.3583], ["H", 0.8333, 0.5, 0.3583], ["H", 0.0, 0.8333, 0.3583], ["H", 1.0, 0.3333, 0.3583], ["Ga", 0.002, 0.5087, 0.0002], ["Ga", 0.1665, 0.8364, 0.0029], ["Ga", 0.9984, 0.006, 0.9993], ["Ga", 0.1693, 0.3386, 0.9994], ["Ga", 0.3347, 0.6726, 0.0015], ["Ga", 0.3333, 0.1745, 0.0012], ["Ga", 0.5009, 0.5052, 0.9995], ["Ga", 0.6655, 0.8434, 0.9996], ["Ga", 0.4967, 0.0042, 0.9982], ["Ga", 0.6674, 0.3399, 0.0001], ["Ga", 0.8355, 0.6744, 0.9991], ["Ga", 0.8323, 0.1706, 1.0], ["N", 0.166, 0.6704, 0.0156], ["N", 0.3319, 0.0066, 0.0147], ["N", 0.1658, 0.1719, 0.0143], ["N", 0.3339, 0.5014, 0.015], ["N", 0.4985, 0.8412, 0.0155], ["N", 0.5017, 0.3385, 0.0143], ["N", 0.6687, 0.6741, 0.0135], ["N", 0.8339, 0.0069, 0.0147], ["N", 0.6668, 0.1725, 0.0136], ["N", 0.8349, 0.5071, 0.0142], ["N", 0.9991, 0.8396, 0.0141], ["N", 0.0015, 0.339, 0.0129], ["Ga", 0.1668, 0.6667, 0.0588], ["Ga", 0.3342, 0.0011, 0.0582], ["Ga", 0.1663, 0.1673, 0.058], ["Ga", 0.3335, 0.4997, 0.0582], ["Ga", 0.5, 0.8348, 0.0582], ["Ga", 0.5005, 0.3343, 0.0581], ["Ga", 0.667, 0.6679, 0.0574], ["Ga", 0.8331, 0.0006, 0.058], ["Ga", 0.6663, 0.1669, 0.0576], ["Ga", 0.8336, 0.5012, 0.0579], ["Ga", 0.9991, 0.834, 0.058], ["Ga", 0.0004, 0.3339, 0.0575], ["N", 0.0, 0.5, 0.0724], ["N", 0.1667, 0.8333, 0.0724], ["N", 0.0, 0.0, 0.0724], ["N", 0.1667, 0.3333, 0.0724], ["N", 0.3333, 0.6667, 0.0724], ["N", 0.3333, 0.1667, 0.0724], ["N", 0.5, 0.5, 0.0724], ["N", 0.6667, 0.8333, 0.0724], ["N", 0.5, 0.0, 0.0724], ["N", 0.6667, 0.3333, 0.0724], ["N", 0.8333, 0.6667, 0.0724], ["N", 0.8333, 0.1667, 0.0724], ["Ga", 0.0, 0.5, 0.1162], ["Ga", 0.1667, 0.8333, 0.1162], ["Ga", 0.0, 0.0, 0.1162], ["Ga", 0.1667, 0.3333, 0.1162], ["Ga", 0.3333, 0.6667, 0.1162], ["Ga", 0.3333, 0.1667, 0.1162], ["Ga", 0.5, 0.5, 0.1162], ["Ga", 0.6667, 0.8333, 0.1162], ["Ga", 0.5, 0.0, 0.1162], ["Ga", 0.6667, 0.3333, 0.1162], ["Ga", 0.8333, 0.6667, 0.1162], ["Ga", 0.8333, 0.1667, 0.1162], ["N", 0.1667, 0.6667, 0.1306], ["N", 0.3333, 1.0, 0.1306], ["N", 0.1667, 0.1667, 0.1306], ["N", 0.3333, 0.5, 0.1306], ["N", 0.5, 0.8333, 0.1306], ["N", 0.5, 0.3333, 0.1306], ["N", 0.6667, 0.6667, 0.1306], ["N", 0.8333, 1.0, 0.1306], ["N", 0.6667, 0.1667, 0.1306], ["N", 0.8333, 0.5, 0.1306], ["N", 0.0, 0.8333, 0.1306], ["N", 1.0, 0.3333, 0.1306], ["Ga", 0.1667, 0.6667, 0.1744], ["Ga", 0.3333, 1.0, 0.1744], ["Ga", 0.1667, 0.1667, 0.1744], ["Ga", 0.3333, 0.5, 0.1744], ["Ga", 0.5, 0.8333, 0.1744], ["Ga", 0.5, 0.3333, 0.1744], ["Ga", 0.6667, 0.6667, 0.1744], ["Ga", 0.8333, 1.0, 0.1744], ["Ga", 0.6667, 0.1667, 0.1744], ["Ga", 0.8333, 0.5, 0.1744], ["Ga", 0.0, 0.8333, 0.1744], ["Ga", 1.0, 0.3333, 0.1744], ["N", 0.0, 0.5, 0.1887], ["N", 0.1667, 0.8333, 0.1887], ["N", 0.0, 0.0, 0.1887], ["N", 0.1667, 0.3333, 0.1887], ["N", 0.3333, 0.6667, 0.1887], ["N", 0.3333, 0.1667, 0.1887], ["N", 0.5, 0.5, 0.1887], ["N", 0.6667, 0.8333, 0.1887], ["N", 0.5, 0.0, 0.1887], ["N", 0.6667, 0.3333, 0.1887], ["N", 0.8333, 0.6667, 0.1887], ["N", 0.8333, 0.1667, 0.1887], ["Ga", 0.0, 0.5, 0.2325], ["Ga", 0.1667, 0.8333, 0.2325], ["Ga", 0.0, 0.0, 0.2325], ["Ga", 0.1667, 0.3333, 0.2325], ["Ga", 0.3333, 0.6667, 0.2325], ["Ga", 0.3333, 0.1667, 0.2325], ["Ga", 0.5, 0.5, 0.2325], ["Ga", 0.6667, 0.8333, 0.2325], ["Ga", 0.5, 0.0, 0.2325], ["Ga", 0.6667, 0.3333, 0.2325], ["Ga", 0.8333, 0.6667, 0.2325], ["Ga", 0.8333, 0.1667, 0.2325], ["N", 0.1667, 0.6667, 0.2468], ["N", 0.3333, 1.0, 0.2468], ["N", 0.1667, 0.1667, 0.2468], ["N", 0.3333, 0.5, 0.2468], ["N", 0.5, 0.8333, 0.2468], ["N", 0.5, 0.3333, 0.2468], ["N", 0.6667, 0.6667, 0.2468], ["N", 0.8333, 1.0, 0.2468], ["N", 0.6667, 0.1667, 0.2468], ["N", 0.8333, 0.5, 0.2468], ["N", 0.0, 0.8333, 0.2468], ["N", 1.0, 0.3333, 0.2468], ["H", 0.3333, 1.0, 0.2696], ["H", 0.1667, 0.1667, 0.2696], ["H", 0.3333, 0.5, 0.2696], ["H", 0.5, 0.8333, 0.2696], ["H", 0.6667, 0.6667, 0.2696], ["H", 0.6667, 0.1667, 0.2696], ["H", 0.8333, 0.5, 0.2696], ["H", 0.0, 0.8333, 0.2696], ["H", 1.0, 0.3333, 0.2696], ["N", 0.5336, 0.9997, 0.6728], ["Zr", 0.4895, 0.6457, 0.6974], ["N", 0.8106, 0.0357, 0.9019], ["O", 0.3679, 0.0939, 0.8986], ["O", 0.4356, 0.7707, 0.7295], ["O", 0.1885, 0.5676, 0.8493], ["O", 0.104, 0.1787, 0.8392], ["O", 0.6424, 0.3237, 0.6704], ["N", 0.4925, 0.4885, 0.6717], ["N", 0.3348, 0.1481, 0.6735], ["O", 0.9407, 0.1376, 0.784], ["N", 0.2533, 0.3751, 0.7862], ["O", 0.4745, 0.0401, 0.7992], ["Hf", 0.3124, 0.0161, 0.939], ["O", 0.1137, 0.9375, 0.8292], ["Zr", 0.6334, 0.0078, 0.9324], ["O", 0.8298, 0.1856, 0.957], ["O", 0.8788, 0.1558, 0.6632], ["Hf", 0.176, 0.7095, 0.8108], ["O", 0.7883, 0.1973, 0.711], ["O", 0.8611, 0.5298, 0.9075], ["Zr", 0.5021, 0.6876, 0.9384], ["O", 0.5134, 0.384, 0.9032], ["O", 0.3236, 0.1838, 0.9586], ["Zr", 0.9927, 0.3288, 0.6916], ["Zr", 0.1443, 0.3806, 0.8266], ["Hf", 0.6625, 0.4954, 0.6964], ["O", 0.1136, 0.8931, 0.9072], ["O", 0.8232, 0.6291, 0.6692], ["N", 0.4839, 0.0298, 0.9567], ["O", 0.6759, 0.4826, 0.7902], ["Hf", 0.3001, 0.0629, 0.8039], ["Hf", 0.5474, 0.9232, 0.8222], ["O", 0.6499, 0.6526, 0.7213], ["Hf", 0.3217, 0.5705, 0.7639], ["O", 0.0065, 0.5213, 0.9578], ["O", 0.7958, 0.3114, 0.7726], ["Zr", 0.459, 0.4296, 0.8029], ["O", 0.7626, 0.9569, 0.7285], ["Hf", 0.9765, 0.6376, 0.6984], ["N", 0.4232, 0.2489, 0.7818], ["Zr", 0.7454, 0.8563, 0.8738], ["O", 0.5198, 0.3265, 0.7214], ["Hf", 0.031, 0.7133, 0.9291], ["O", 0.1179, 0.0515, 0.7795], ["N", 0.8487, 0.8084, 0.79], ["Zr", 0.9539, 0.0058, 0.8184], ["Hf", 0.6792, 0.5302, 0.933], ["N", 0.5087, 0.5048, 0.9568], ["Zr", 0.7772, 0.1266, 0.756], ["O", 0.3301, 0.9556, 0.7188], ["Zr", 0.1618, 0.0369, 0.8712], ["O", 0.3708, 0.7553, 0.7921], ["O", 0.7102, 0.6679, 0.8477], ["Zr", 0.6818, 0.7858, 0.762], ["O", 0.5192, 0.7357, 0.8565], ["O", 0.3544, 0.4484, 0.8412], ["O", 0.3367, 0.8388, 0.8446], ["O", 0.9915, 0.3482, 0.9103], ["Hf", 0.2896, 0.7722, 0.6995], ["O", 0.1692, 0.3339, 0.9557], ["O", 0.346, 0.1409, 0.8462], ["O", 0.5701, 0.1173, 0.7424], ["Zr", 0.5198, 0.5343, 0.8693], ["Hf", 0.3372, 0.344, 0.9285], ["N", 0.1287, 0.5211, 0.7903], ["Hf", 0.5288, 0.2224, 0.8713], ["O", 0.9752, 0.6475, 0.7841], ["N", 0.3458, 0.5228, 0.9058], ["N", 0.9867, 0.481, 0.6706], ["O", 0.943, 0.9242, 0.8647], ["Hf", 0.8175, 0.6345, 0.8154], ["N", 0.6492, 0.869, 0.9588], ["Zr", 0.1772, 0.5175, 0.9331], ["O", 0.3476, 0.676, 0.6691], ["Hf", 0.8244, 0.3439, 0.9322], ["O", 0.5972, 0.1051, 0.8485], ["N", 0.0099, 0.8197, 0.7222], ["N", 0.6312, 0.9404, 0.7786], ["N", 0.3312, 0.4769, 0.7228], ["Zr", 0.9862, 0.1477, 0.9286], ["Hf", 0.3163, 0.3245, 0.6949], ["Zr", 0.1382, 0.9826, 0.695], ["O", 0.6511, 0.8151, 0.6687], ["O", 0.9911, 0.0276, 0.959], ["Hf", 0.9998, 0.5097, 0.8708], ["O", 0.0044, 0.9792, 0.6674], ["Hf", 0.4238, 0.9215, 0.7608], ["O", 0.0179, 0.3173, 0.7394], ["Zr", 0.6059, 0.3088, 0.7619], ["O", 0.8499, 0.6759, 0.9563], ["N", 0.7567, 0.9845, 0.8387], ["Zr", 0.5015, 0.1423, 0.6957], ["Zr", 0.792, 0.1617, 0.8664], ["O", 0.4945, 0.8398, 0.9078], ["O", 0.171, 0.1571, 0.7206], ["N", 0.2272, 0.8737, 0.7792], ["Zr", 0.9837, 0.4857, 0.7589], ["O", 0.8183, 0.5011, 0.7252], ["N", 0.688, 0.2215, 0.9009], ["Zr", 0.721, 0.0083, 0.6877], ["O", 0.9732, 0.6268, 0.841], ["O", 0.1544, 0.8066, 0.671], ["Hf", 0.1231, 0.2229, 0.7591], ["O", 0.6549, 0.6719, 0.9061], ["O", 0.6909, 0.3767, 0.9584], ["Hf", 0.035, 0.8427, 0.7656], ["O", 0.1661, 0.1866, 0.9046], ["N", 0.3262, 0.6488, 0.9607], ["O", 0.5683, 0.3976, 0.8468], ["N", 0.9474, 0.3348, 0.8471], ["O", 0.1644, 0.3255, 0.6693], ["N", 0.1273, 0.621, 0.7248], ["Hf", 0.343, 0.7171, 0.8767], ["N", 0.1557, 0.6547, 0.9036], ["O", 0.1654, 0.8366, 0.9612], ["N", 0.513, 0.6139, 0.7797]]}, "definitions": "The barrier for holes is the channel's valence edge less the insulator's, and that for electrons is the insulator's conduction edge less the channel's. By our own rule, the glass's valence edge passes over one filled level for every 20 anions, which in oxides usually puts it 0.2 to 0.7 eV under the highest, and with nitrogen can put it further. Its conduction edge passes over up to as many empty levels that are spread over fewer than ten atoms.", "run_times": ["r²SCAN and HSE06 on the channel's crystal (4 atoms): 11 s on 16 vCPUs (Intel Xeon).", "melt, quench and vibrations of the glass with PET-MAD, 6 runs (104 atoms): 1,840 to 3,046 s each on 4 vCPUs (AMD EPYC).", "r²SCAN relaxation of the glass in the DFT code, 6 runs (104 atoms): 248 to 1,018 s each on 16 vCPUs (Intel Xeon).", "levels of the glass in the DFT code, once with HSE06 and twice with dielectric-dependent PBE0, 6 runs (104 atoms): 419 to 1,537 s each on 16 vCPUs (Intel Xeon).", "melt and quench of the insulator on the channel with PET-MAD, 10 runs (285 atoms): 787 to 1,950 s each on 16 vCPUs (AMD EPYC).", "r²SCAN relaxation of the stack in the DFT code, 10 runs (375 atoms): 430 to 2,099 s each on 16 vCPUs (Intel Xeon)."]}